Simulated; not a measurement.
{"material": "amorphous Hf₃₅Mg₃₀Al₂₆Ti₉ oxide", "family": "amorphous high-κ oxides", "design": {"base": "Hf", "second": "Mg", "second_percent": 30, "third": "Al", "third_percent": 26, "fourth": "Ti", "fourth_percent": 9, "nitrogen": 0}, "nominal_atomic_percent": {"Al": 10.12, "Hf": 13.62, "Mg": 11.67, "O": 61.09, "Ti": 3.5}, "method": "The learned potential PET-MAD-S 1.6 cooled 6 melts of about 99 atoms (starting temperature 3800 to 4400 K) at 84 to 97 K/ps, with its pressure corrected to DFT's, to 45% of their starting temperature, and then to 300 K in a few ps. r²SCAN+rVV10 then relaxed each glass's atoms and volume at 0 K. Springs kept the hot anions from pairing. So fast a quench leaves more disorder than a real glass has, and the composition may really crystallise or unmix. VASP then calculated the cells in r²SCAN+rVV10 at one k-point, without spin. A cell counts as relaxed if no force is over 0.15 eV/Å. A learned potential proposes how the ions follow a strain or a field, and directions in which it slides are pinned. That can leave one cell's modulus a fifth too high. The moduli are Voigt's averages, an upper bound. Neighbours are counted within 1.32 times the cation's usual distance to its three nearest anions, and their means are over the cations. The mean bond length averages each kind of bond's median. The formation energy is from the elements' crystals and molecules, whose runs had their own cutoff and k-meshes, with no correction. The electrons' responses are plain r²SCAN's. The spectrum is of independent electrons on a finer mesh, with the empty bands raised by HSE06's shift. Tauc's line is fitted where α is 30,000 to 200,000 per cm, and no gap is given where it ends well below the cells' lowest transitions. The index is at 633 nm, from ε∞ in a finite field, with that spectrum's dispersion.", "check_against_measurements": {"summary": "Against measurements on dense films and bulk glasses of oxides and oxynitrides, this method's mean error, and its root-mean-square error in a change, were: density 1% low and 5% (45 cases); Young's modulus 18% low and 21% (29 cases); index 1% high and 3% (34 cases); dielectric constant κ 3% low and 37% (76 cases); Tauc gap 13% low and 23% (31 cases, and 1 with no value). Over amorphous materials of all sorts, they were 1% high and 2% for 50 bond lengths, and 1% high and 13% for 53 coordination numbers. No formation energy or thermal conductivity was compared.", "properties": {"density": {"bar": "met", "least_change_taken_as_resolved": "12%"}, "Young's modulus": {"bar": "missed, with an error in a change of 21% (23% among films), against a bar of 11% and 64% for predicting no change", "least_change_taken_as_resolved": "26%"}, "refractive index": {"bar": "missed, with an error in a change of 4.1% among films, against a bar of 3.5% and 19% for predicting no change", "least_change_taken_as_resolved": "7%"}, "dielectric constant κ": {"bar": "missed, with an error in a change of 37% (45% among films), against a bar of 15% and 90% for predicting no change", "least_change_taken_as_resolved": "57%"}, "Tauc gap": {"bar": "missed, with an error in a change of 23%, against a bar of 9% and 39% for predicting no change", "least_change_taken_as_resolved": "26%"}, "mean bond length": {"bar": "missed, with an error in a change of 2.7% among films, against a bar of 2% and 22% for predicting no change", "least_change_taken_as_resolved": "4%"}, "mean coordination number": {"bar": "missed, with an error in a change of 13% (15% among films), against a bar of 10% and 69% for predicting no change", "least_change_taken_as_resolved": "17%"}}}, "density_g_per_cm3": {"mean": 5.9, "standard_error": 0.074, "cells": 6}, "youngs_modulus_gpa": {"mean": 139.731, "standard_error": 1.625, "cells": 6}, "refractive_index": {"mean": 1.91, "standard_error": 0.007, "cells": 4}, "static_dielectric_constant": {"mean": 13.803, "standard_error": 0.495, "cells": 4}, "tauc_gap_ev": {"mean": 4.43, "standard_error": 0.267, "cells": 4}, "mean_coordination": {"mean": 5.372, "standard_error": 0.039, "cells": 6}, "mean_bond_length_angstrom": {"mean": 2.002, "standard_error": 0.003, "cells": 6}, "formation_energy_ev_per_atom": {"mean": -3.364, "standard_error": 0.005, "cells": 6}, "reuss_lower_bound_on_youngs_modulus_gpa": 127.931, "neighbours": {"Al": {"O": {"number": 4.4, "median_distance_angstrom": 1.786}}, "Hf": {"O": {"number": 6.259, "median_distance_angstrom": 2.101}}, "Mg": {"O": {"number": 5.188, "median_distance_angstrom": 2.042}}, "O": {"Al": {"number": 0.727, "median_distance_angstrom": 1.786}, "Hf": {"number": 1.397, "median_distance_angstrom": 2.101}, "Mg": {"number": 0.986, "median_distance_angstrom": 2.042}, "Ti": {"number": 0.309, "median_distance_angstrom": 1.928}}, "Ti": {"O": {"number": 5.333, "median_distance_angstrom": 1.928}}}, "spectrum": {"note": "Near and below the gap it includes the defect states that so fast a quench leaves.", "photon_energy_ev": [3.4, 3.9, 4.4, 4.9, 5.4, 5.9, 6.4, 6.9, 7.4], "epsilon_2": [0.0, 0.0, 0.0, 0.044, 0.35, 0.818, 1.091, 1.603, 2.411]}, "notes_on_the_results": {"remarks": ["HSE06's highest filled and lowest empty levels at Γ, which may be a defect's, lie 4.78, 4.45, 5.06, 4.78 eV apart in the cells. It puts the six levels on each side of the gap 1.29 eV further apart, on average, than r²SCAN does.", "Tauc's line is fitted to the cells' mean r²SCAN spectrum of independent electrons, raised by that much, where α is 30,000 to 200,000 cm⁻¹. α first reaches 10,000 cm⁻¹ at 5.05 eV and 100,000 cm⁻¹ at 5.85 eV.", "The cells' own indices are 1.912, 1.892, 1.907, 1.928, and those cells' mean density is 5.890 g/cm³."]}, "run_times": ["melt and quench on the learned potential PET-MAD-S 1.6 (with VASP's single points, to correct its pressure), 6 runs (98 to 100 atoms): 3,566 to 4,137 s each on 4 vCPUs (Intel Xeon).", "r²SCAN+rVV10 relaxation in VASP, 6 runs (98 to 100 atoms): 395 to 705 s each on 16 vCPUs (AMD EPYC, Intel Xeon).", "r²SCAN response to a field in VASP, 4 runs (98 to 100 atoms): 922 to 1,753 s each on 16 vCPUs (AMD EPYC, Intel Xeon).", "r²SCAN+rVV10 force constants in VASP, 4 runs (98 to 100 atoms): 589 to 823 s each on 16 vCPUs (AMD EPYC).", "r²SCAN+rVV10 elastic constants in VASP, 6 runs (98 to 100 atoms): 779 to 1,487 s each on 16 vCPUs (AMD EPYC, Intel Xeon).", "HSE06 levels in VASP, 4 runs (98 to 100 atoms): 120 to 173 s each on 16 vCPUs (AMD EPYC, Intel Xeon).", "r²SCAN optical spectrum in VASP, 4 runs (98 to 100 atoms): 463 to 935 s each on 16 vCPUs (AMD EPYC, Intel Xeon)."]}